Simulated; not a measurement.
{"formula": "ZrAlGe", "space_group": "Cmcm", "property": "orbital make-up of the electronic states", "method": {"name": "r²SCAN, with Löwdin's projections of the states", "program": "our DFT code", "known_error": "In our tests on 61 crystals, our DFT code and VASP agreed within 0.05 eV on a centre and 1 point on a share nine times in ten, but another choice of orbitals often changes a share by 10 to 60% of itself, and typically moves a centre by 0.1 eV, or by 0.3 for an early metal's d and 0.7 for a metal's p."}, "notes": ["Our DFT code projects the states on free atoms' orbitals, made orthogonal by Löwdin's method, and our own script averages over energy, so counts and shares are approximate.", "A shell's centre is the mean energy of the middle 80% of its filled states, over all its element's atoms, and its marks are the means around their 10% and 90% points. Its count includes its share of the bonds, so a formally empty shell has one too.", "Energies are from the Fermi level, and states are counted down to −17 eV. A shell may have gaps between its marks, so its centre is a mean and needn't be a level. Weight in a distant band can pull a mark far out, and the centre too.", "Densities of states are of both spins, and are converged to about 5%, except beside narrow peaks and in dips. Those at the Fermi level are averaged over about 0.1 eV, so beside a steep edge they take in its tail.", "The rest of the states lies in shells that aren't named, such as most elements' outer s, or in no orbital, as between the atoms. Most metals' empty p shells aren't projected on, so their neighbours' counts and shares take in part of that weight."], "structure": {"cell": {"a": 3.886, "b": 14.631, "c": 3.855}, "sites": [["Zr", "4c", 0, 0.0931, 0.25], ["Al", "4c", 0, 0.7515, 0.25], ["Ge", "4c", 0, 0.4283, 0.25]], "relaxed_in": "r²SCAN", "starting_structure": "a calculated one from the Alexandria database"}, "values": {"filled_shells": {"Zr 4d": {"electrons_per_atom": 3.3, "centre_eV": -2.21, "lower_mark_eV": -6.4, "upper_mark_eV": -0.4}, "Al 3p": {"electrons_per_atom": 2.1, "centre_eV": -3.08, "lower_mark_eV": -7.8, "upper_mark_eV": -0.6}, "Ge 4s": {"electrons_per_atom": 1.4, "centre_eV": -8.65, "lower_mark_eV": -10.7, "upper_mark_eV": -3.9}, "Ge 4p": {"electrons_per_atom": 2.7, "centre_eV": -3.17, "lower_mark_eV": -6.7, "upper_mark_eV": -1.4}}, "states_at_the_fermi_level_per_eV_per_atom": 0.43, "mean_states_per_eV_per_atom_in_ranges_from_the_fermi_level": {"−1.5 to 0 eV": 0.55, "−0.3 to 0 eV": 0.47, "0 to 0.3 eV": 0.39, "0 to 1.5 eV": 0.32}, "shares_at_the_fermi_level_percent": {"Zr 4d": 62, "Al 3p": 22, "Ge 4p": 7, "Ge 4s": 3, "the rest": 6}, "states_at_the_fermi_level_per_eV_per_atom_of_its_element": {"Zr 4d": 0.79, "Al 3p": 0.29, "Ge 4s": 0.036, "Ge 4p": 0.086}}, "ground_state": {"method": "r²SCAN", "program": "our DFT code", "energy_above_hull_meV_per_atom": 78, "magnetic_order": "none"}, "notes_on_the_results": {"notes": ["Within 1.5 eV of the Fermi level the density of states, per eV and atom and averaged over about 0.1 eV, is highest (0.90) at −1.35 eV. It stays above half of that from −2.98 to −0.88 eV, which reaches beyond those 1.5 eV. Within 1.5 eV of the Fermi level it is lowest (0.25) at +0.90 eV."]}, "run_times": {"this_property": ["Our DFT code, r²SCAN single point with density of states (6 atoms, 900 k-points, 5,508-point k-mesh for the density of states): 19 s on 16 vCPUs (AMD EPYC)."]}}